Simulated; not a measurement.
{"formula": "Ag2Al2Se3S", "space_group": "C2", "property": "point defect", "of": {"defect": "Ag vacancy"}, "method": {"name": "r²SCAN supercell at one k-point, searched from several starting structures in PBEsol, corrected for its size, and set against HSE06's band edges", "program": "VASP 6.6.1, with our DFT code for the band edges and the permittivity, and pydefect 0.10.1 for the correction", "known_error": "This sort of defect wasn't checked systematically, but donors' levels deeper than 0.1 eV were 0.4 eV from measured ones on average, and anion vacancies' 0.6 eV; formation energies were 0.5 eV off for Schottky and Frenkel pairs, nearly all in halides, and a like calculation of neutral oxygen vacancies was 0.8 eV off."}, "notes": ["Charges from +1 to −1 were calculated, in a supercell of 48 atoms whose images lie 10.9 Å apart. There, at one mean-value k-point, away from Γ, VASP relaxed six defect structures with PBEsol, and then, with r²SCAN, the best at each charge that the defect held. A relaxation stops, often at its first step in the second functional, once it is predicted to gain under 4 meV more in the first or 8 meV in the second, and that gain is counted. One that runs out of steps may have up to 50 meV left. The size correction (after Kumagai and Oba) uses a static permittivity of 8.0 to 8.5 by axis.", "The remaining notes are on the crystal's structure and ground state.", "r²SCAN puts Cu's and Ag's filled d levels too high, so such a compound's gap is typically 0.6 to 1.1 eV too narrow, and can close."], "caution": "Some of these results are doubtful; see the notes after them.", "values": {"host_band_gap_eV": 2.5, "stable_charges": [0, -1], "transition_levels": [{"charges": "0/-1", "above_valence_band_eV": 0.13, "below_conduction_band_eV": 2.37, "kind": "shallow acceptor"}], "formation_energy_with_fermi_level_at_valence_band_top_eV": {"0": 1.13, "-1": 1.26}, "formation_energy_with_fermi_level_in_mid_gap_eV": 0.01, "growth_for_these_energies": {"favours_the_defect": "most", "chemical_potentials_from_elements_at_0_K_eV": {"Ag": -0.37}, "in_equilibrium_with": ["elemental Se", "solid AgAlS₂ from the Materials Project", "solid AgAlSe₂ from the Materials Project", "solid Al₂S₃ from the Materials Project"]}, "opposite_growth": {"chemical_potentials_from_elements_at_0_K_eV": {"Ag": 0.0}, "in_equilibrium_with": ["elemental Ag"], "adds_to_formation_energy_eV": 0.37}}, "structure": {"cell": {"a": 12.223, "b": 5.982, "c": 5.883, "beta": 118.28}, "sites": [["Ag", "4c", 0.1158, 0, 0.8415], ["Al", "4c", 0.1233, 0.489, 0.3775], ["Se", "2a", 0, 0.7069, 0], ["Se", "4c", 0.2539, 0.7348, 0.7204], ["S", "2b", 0, 0.296, 0.5]], "relaxed_in": "r²SCAN", "starting_structure": "a calculated one from the Open Quantum Materials Database"}, "ground_state": {"method": "r²SCAN", "program": "our DFT code", "energy_above_hull_meV_per_atom": 3, "magnetic_order": "none"}, "notes_on_the_results": {"notes": ["Aligned by the mean electrostatic potential, HSE06's valence-band top lies 0.45 eV below r²SCAN's, and its conduction-band bottom 0.11 eV above r²SCAN's, whose gap is 1.94 eV with the supercell's settings. Unless it is said below, a deep level stays put while those edges move, so its depth changes by that edge's shift.", "The level (0/−1) is shallow: no deeper state of its hole was found by a search that began in PBEsol, and a hydrogen-like model with a calculated band mass of 0.68 free-electron masses binds it by roughly 0.13 eV.", "At a charge of −1, its nearest S (at first 2.55 Å away) moves about 0.1 Å inwards, and its 3 nearest Se (at first 2.65 to 2.69 Å away) move about 0.15 Å inwards.", "These energies put the crystal 3 meV per atom above its competing phases of other formulas, which is within the functional's error, so it is taken as level with them, which narrows the chemical potentials' range or fixes them.", "With the Fermi level less than 1.24 eV below the conduction-band bottom its energy is below zero, so it would form until it had pushed the Fermi level back.", "HSE06 often makes so wide a gap too narrow, by a few tenths of an eV or, in the widest, by over 2 eV, so levels may lie further from one edge or both than is given, and one just inside the true gap may be missed. The edges' error also passes into the formation energies of charged states, and of those with a shallow or localised carrier."]}, "run_times": {"this_property": ["Our DFT code, r²SCAN single point (8 atoms, 60 k-points): 11 s on 4 vCPUs (AMD EPYC).", "Our DFT code, HSE06 single point with band energies (8 atoms, 60 k-points, bands at 3 k-points): 76 s on 16 vCPUs (AMD EPYC).", "Our DFT code, r²SCAN single point with band energies (8 atoms, 5×5×5 k-mesh, bands at 4 k-points): 15 s on 4 vCPUs (AMD EPYC).", "Our DFT code, r²SCAN DFPT Γ-point phonons, permittivity and Born charges with their ground state (8 atoms, 75 k-points, further k-points of its own for the field's response): 47 s on 16 vCPUs (AMD EPYC).", "pydefect, finite-size charge corrections, 8 runs: 3 s each on 4 vCPUs (AMD EPYC), summing to 24 s.", "Its runs, timed or not, include those on the perfect crystal, and any on an element, but not those behind its hull of competing phases."]}}